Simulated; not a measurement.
{"material": "Sr(111) on Zr-ended ZrB₂(0001) (aluminium diboride structure)", "family": "metal films on borides", "design": {"metal": "Sr(111)", "substrate": "ZrB2(0001):Zr"}, "interface": "Sr(111) on Zr-ended ZrB₂(0001) (aluminium diboride structure)", "metal_structure": "fcc", "model": "A clean film on a clean face, at 0 K. It is strained to a common cell with at least six of its atoms to a layer, and never to a smaller one or a multiple of that, even where the two lattices match, so it usually meets the face at many different sites. The work of adhesion is the work to part them, or twice the metal's surface energy if that is less. The contact angle follows from it by the Young–Dupré equation.", "method": "r²SCAN+rVV10 with PAW at 450 eV, in the DFT code. The learned potential PET-MAD searched for the face's reconstruction and the film's placing, and DFT relaxed the lowest that it found, with the ceramic's lower half held and the film's outer layers rigid. There is no dipole correction. Each material's crystal and surface energy, and an insulator's band edges, were calculated once beforehand, and aren't among this design's timed runs.", "check_against_measurements": {"summary": "The work of adhesion was compared with published wetting, mostly read at second hand (Samsonov 1973, Passerone 2006 and 2007, and others). Nearly all is of liquid drops, whose works were divided by 0.78, the median ratio of the liquids' measured tensions to the calculated surface energies. On 18 pairs, changes were 1.21 J/m² off, against 1.36 for predicting none. All 18 were calculated to wet fully, though 13 were measured at over 90°, perhaps on oxidised faces. Each value is then twice the metal's surface energy, whatever the substrate. With one disputed pair, Cu on TiB₂, the method is no better than predicting no change. The height is unchecked. Those pairs are all on TiB₂, ZrB₂ and HfB₂, so the other borides are unchecked, as are films of Sb, Bi and compounds.", "properties": {"work of adhesion": {"bar": "missed, with an error in a change of 1.21 J/m² where at most 0.45 was allowed, and 55% of signs right where 80% were needed", "least_change_taken_as_resolved": "1.3 J/m²"}}}, "caution": "Some of these results are doubtful; see the notes after them.", "work_of_adhesion_J_per_m2": 0.86, "work_to_part_J_per_m2": 1.9, "work_to_part_before_sides_relax_J_per_m2": 1.92, "work_to_part_by_PET_MAD_J_per_m2": 1.62, "given_back_as_sides_relax_J_per_m2": {"film": 0.01, "ceramic": 0.01}, "contact_angle_degrees": 0, "metal_surface_energy_J_per_m2": 0.43, "ceramic_surface_energy_mean_of_both_faces_J_per_m2": 4.35, "first_layer_above_highest_ceramic_atom_angstrom": 3.21, "first_layer_to_nearest_ceramic_atom": {"Sr–B": {"least_angstrom": 4.97, "mean_angstrom": 5.02, "film_atoms": 7, "film_atoms_near_the_least": 7, "near_means_within_angstrom": 0.35}, "Sr–Zr": {"least_angstrom": 3.3, "mean_angstrom": 3.45, "film_atoms": 7, "film_atoms_near_the_least": 7, "near_means_within_angstrom": 0.35}}, "in_the_top_angstrom_of_a_cell_of_the_bare_face": "1 Zr", "area_angstrom2": 104.0, "film_principal_strains": [-0.0342, -0.0342], "angle_as_laid_between_film_shortest_in_plane_bond_and_face_shortest_repeat_degrees": 10.9, "k_mesh": [3, 3, 1], "structure_relaxed_by_PET_MAD": {"cell_angstrom": [[-9.492, -5.48, 0.0], [0.0, -10.96, 0.0], [0.0, 0.0, 33.739]], "elements": ["B", "B", "B", "B", "B", "B", "B", "B", "B", "B", "B", "B", "B", "B", "B", "B", "B", "B", "B", "B", "B", "B", "B", "B", "Zr", "Zr", "Zr", "Zr", "Zr", "Zr", "Zr", "Zr", "Zr", "Zr", "Zr", "Zr", "B", "B", "B", "B", "B", "B", "B", "B", "B", "B", "B", "B", "B", "B", "B", "B", "B", "B", "B", "B", "B", "B", "B", "B", "Zr", "Zr", "Zr", "Zr", "Zr", "Zr", "Zr", "Zr", "Zr", "Zr", "Zr", "Zr", "B", "B", "B", "B", "B", "B", "B", "B", "B", "B", "B", "B", "B", "B", "B", "B", "B", "B", "B", "B", "B", "B", "B", "B", "Zr", "Zr", "Zr", "Zr", "Zr", "Zr", "Zr", "Zr", "Zr", "Zr", "Zr", "Zr", "Sr", "Sr", "Sr", "Sr", "Sr", "Sr", "Sr", "Sr", "Sr", "Sr", "Sr", "Sr", "Sr", "Sr", "Sr", "Sr", "Sr", "Sr", "Sr", "Sr", "Sr", "Sr", "Sr", "Sr", "Sr", "Sr", "Sr", "Sr"], "positions_angstrom": [[-7.909, -11.874, 5.5], [-6.327, -9.134, 5.5], [-7.909, -6.394, 5.5], [-3.163, -9.134, 5.5], [-4.745, -6.394, 5.5], [-6.327, -3.653, 5.5], [-1.581, -6.394, 5.5], [-3.163, -3.653, 5.5], [-4.745, -11.874, 5.5], [-9.491, -9.134, 5.5], [-1.581, -0.913, 5.5], [-9.491, -14.614, 5.5], [-6.328, -12.786, 5.5], [-4.746, -10.046, 5.5], [-6.328, -7.306, 5.5], [-1.583, -10.046, 5.5], [-3.165, -7.306, 5.5], [-4.747, -4.566, 5.5], [-0.001, -7.306, 5.5], [-1.583, -4.566, 5.5], [-3.165, -12.786, 5.5], [-7.91, -10.046, 5.5], [-0.001, -1.826, 5.5], [-7.91, -15.526, 5.5], [-7.91, -13.7, 7.142], [-6.328, -10.96, 7.142], [-7.91, -8.22, 7.142], [-3.164, -10.96, 7.142], [-4.746, -8.22, 7.142], [-6.328, -5.48, 7.142], [-1.582, -8.22, 7.142], [-3.164, -5.48, 7.142], [-4.746, -13.7, 7.142], [-9.492, -10.96, 7.142], [-1.582, -2.74, 7.142], [-9.492, -16.44, 7.142], [-7.91, -11.874, 8.954], [-6.328, -9.134, 8.954], [-7.91, -6.394, 8.954], [-3.164, -9.134, 8.954], [-4.746, -6.394, 8.954], [-6.328, -3.653, 8.954], [-1.582, -6.394, 8.954], [-3.164, -3.653, 8.954], [-4.746, -11.874, 8.954], [0.0, -3.653, 8.954], [-1.582, -0.913, 8.954], [0.0, -9.134, 8.954], [-6.328, -12.787, 8.954], [-4.746, -10.047, 8.954], [-6.328, -7.307, 8.954], [-1.582, -10.047, 8.954], [-3.164, -7.307, 8.954], [-4.746, -4.567, 8.954], [0.0, -7.307, 8.954], [-1.582, -4.567, 8.954], [-3.164, -1.827, 8.954], [-7.91, -10.047, 8.954], [0.0, -1.827, 8.954], [-7.91, -4.567, 8.954], [-7.91, -13.699, 10.734], [-6.328, -10.959, 10.739], [-7.91, -8.218, 10.734], [-3.164, -10.959, 10.733], [-4.747, -8.224, 10.73], [-6.333, -5.48, 10.731], [-1.578, -8.222, 10.729], [-3.165, -5.478, 10.729], [-4.751, -2.735, 10.73], [0.005, -5.476, 10.729], [-1.582, -2.733, 10.729], [0.0, 0.002, 10.739], [-7.908, -11.869, 12.522], [-6.326, -9.134, 12.522], [-7.912, -6.394, 12.525], [-3.159, -9.138, 12.513], [-4.75, -6.4, 12.493], [-6.336, -3.653, 12.518], [-1.573, -6.391, 12.489], [-3.169, -3.644, 12.492], [-4.748, -11.872, 12.525], [-9.489, -9.124, 12.513], [-1.583, -0.909, 12.524], [-9.488, -14.613, 12.522], [-6.33, -12.784, 12.524], [-4.744, -10.047, 12.522], [-6.331, -7.312, 12.516], [-1.578, -10.044, 12.522], [-3.159, -7.311, 12.49], [-4.755, -4.564, 12.493], [0.009, -7.303, 12.512], [-1.577, -4.556, 12.489], [-3.168, -12.778, 12.516], [-7.907, -10.042, 12.521], [-0.001, -1.822, 12.524], [-7.91, -15.527, 12.525], [-7.91, -13.694, 14.266], [-6.326, -10.955, 14.276], [-7.909, -8.219, 14.267], [-3.159, -10.956, 14.267], [-4.715, -8.217, 14.239], [-6.31, -5.502, 14.244], [-1.568, -8.192, 14.236], [-3.158, -5.479, 14.153], [-4.753, -13.722, 14.244], [-0.014, -5.457, 14.237], [-1.605, -2.743, 14.242], [0.001, -10.956, 14.28], [-9.912, -18.728, 17.561], [-7.249, -15.548, 17.55], [-13.996, -17.911, 17.557], [-11.346, -14.844, 17.561], [-8.583, -22.682, 17.571], [-15.422, -24.965, 17.56], [-12.67, -21.842, 17.527], [-12.209, -19.497, 21.2], [-9.507, -16.363, 21.211], [-6.79, -13.229, 21.208], [-13.576, -15.577, 21.208], [-10.87, -23.41, 21.192], [-8.145, -20.28, 21.208], [-14.932, -22.616, 21.198], [-14.47, -20.272, 24.737], [-11.758, -17.141, 24.737], [-9.047, -14.009, 24.737], [-6.335, -10.878, 24.737], [-13.114, -24.186, 24.737], [-10.403, -21.055, 24.737], [-7.691, -17.924, 24.737], [-9.95, -18.706, 28.239], [-7.239, -15.575, 28.239], [-14.018, -17.924, 28.239], [-11.306, -14.792, 28.239], [-8.595, -22.621, 28.239], [-15.374, -24.969, 28.239], [-12.662, -21.838, 28.239]]}, "structure_relaxed_by_DFT": {"cell_angstrom": [[-9.492, -5.48, 0.0], [0.0, -10.96, 0.0], [0.0, 0.0, 33.739]], "elements": ["B", "B", "B", "B", "B", "B", "B", "B", "B", "B", "B", "B", "B", "B", "B", "B", "B", "B", "B", "B", "B", "B", "B", "B", "Zr", "Zr", "Zr", "Zr", "Zr", "Zr", "Zr", "Zr", "Zr", "Zr", "Zr", "Zr", "B", "B", "B", "B", "B", "B", "B", "B", "B", "B", "B", "B", "B", "B", "B", "B", "B", "B", "B", "B", "B", "B", "B", "B", "Zr", "Zr", "Zr", "Zr", "Zr", "Zr", "Zr", "Zr", "Zr", "Zr", "Zr", "Zr", "B", "B", "B", "B", "B", "B", "B", "B", "B", "B", "B", "B", "B", "B", "B", "B", "B", "B", "B", "B", "B", "B", "B", "B", "Zr", "Zr", "Zr", "Zr", "Zr", "Zr", "Zr", "Zr", "Zr", "Zr", "Zr", "Zr", "Sr", "Sr", "Sr", "Sr", "Sr", "Sr", "Sr", "Sr", "Sr", "Sr", "Sr", "Sr", "Sr", "Sr", "Sr", "Sr", "Sr", "Sr", "Sr", "Sr", "Sr", "Sr", "Sr", "Sr", "Sr", "Sr", "Sr", "Sr"], "positions_angstrom": [[-7.909, -11.874, 5.5], [-6.327, -9.134, 5.5], [-7.909, -6.394, 5.5], [-3.163, -9.134, 5.5], [-4.745, -6.394, 5.5], [-6.327, -3.653, 5.5], [-1.581, -6.394, 5.5], [-3.163, -3.653, 5.5], [-4.745, -11.874, 5.5], [-9.491, -9.134, 5.5], [-1.581, -0.913, 5.5], [-9.491, -14.614, 5.5], [-6.328, -12.786, 5.5], [-4.746, -10.046, 5.5], [-6.328, -7.306, 5.5], [-1.583, -10.046, 5.5], [-3.165, -7.306, 5.5], [-4.747, -4.566, 5.5], [-0.001, -7.306, 5.5], [-1.583, -4.566, 5.5], [-3.165, -12.786, 5.5], [-7.91, -10.046, 5.5], [-0.001, -1.826, 5.5], [-7.91, -15.526, 5.5], [-7.91, -13.7, 7.142], [-6.328, -10.96, 7.142], [-7.91, -8.22, 7.142], [-3.164, -10.96, 7.142], [-4.746, -8.22, 7.142], [-6.328, -5.48, 7.142], [-1.582, -8.22, 7.142], [-3.164, -5.48, 7.142], [-4.746, -13.7, 7.142], [-9.492, -10.96, 7.142], [-1.582, -2.74, 7.142], [-9.492, -16.44, 7.142], [-7.91, -11.874, 8.954], [-6.328, -9.134, 8.954], [-7.91, -6.394, 8.954], [-3.164, -9.134, 8.954], [-4.746, -6.394, 8.954], [-6.328, -3.653, 8.954], [-1.582, -6.394, 8.954], [-3.164, -3.653, 8.954], [-4.746, -11.874, 8.954], [0.0, -3.653, 8.954], [-1.582, -0.913, 8.954], [0.0, -9.134, 8.954], [-6.328, -12.787, 8.954], [-4.746, -10.047, 8.954], [-6.328, -7.307, 8.954], [-1.582, -10.047, 8.954], [-3.164, -7.307, 8.954], [-4.746, -4.567, 8.954], [0.0, -7.307, 8.954], [-1.582, -4.567, 8.954], [-3.164, -1.827, 8.954], [-7.91, -10.047, 8.954], [0.0, -1.827, 8.954], [-7.91, -4.567, 8.954], [-7.909, -13.701, 10.738], [-6.328, -10.96, 10.739], [-7.91, -8.22, 10.738], [-3.164, -10.961, 10.738], [-4.747, -8.223, 10.734], [-6.33, -5.481, 10.735], [-1.58, -8.222, 10.733], [-3.164, -5.48, 10.73], [-4.748, -2.739, 10.735], [0.003, -5.479, 10.734], [-1.582, -2.737, 10.734], [0.0, -0.0, 10.739], [-7.909, -11.872, 12.512], [-6.327, -9.135, 12.513], [-7.913, -6.394, 12.514], [-3.159, -9.137, 12.505], [-4.748, -6.398, 12.493], [-6.333, -3.656, 12.508], [-1.578, -6.393, 12.491], [-3.167, -3.65, 12.494], [-4.748, -11.874, 12.514], [-9.492, -9.128, 12.505], [-1.581, -0.911, 12.513], [-9.49, -14.616, 12.512], [-6.329, -12.785, 12.514], [-4.747, -10.05, 12.513], [-6.329, -7.313, 12.506], [-1.58, -10.047, 12.512], [-3.162, -7.311, 12.492], [-4.75, -4.567, 12.494], [0.006, -7.305, 12.504], [-1.58, -4.563, 12.492], [-3.169, -12.784, 12.507], [-7.907, -10.047, 12.512], [-0.002, -1.825, 12.513], [-7.91, -15.529, 12.514], [-7.911, -13.697, 14.215], [-6.328, -10.959, 14.234], [-7.912, -8.222, 14.215], [-3.162, -10.959, 14.215], [-4.716, -8.22, 14.196], [-6.312, -5.506, 14.199], [-1.569, -8.193, 14.192], [-3.163, -5.484, 14.155], [-4.758, -13.727, 14.2], [-0.019, -5.457, 14.194], [-1.612, -2.745, 14.197], [-0.0, -10.959, 14.234], [-9.924, -18.742, 17.443], [-7.236, -15.557, 17.439], [-13.993, -17.923, 17.445], [-11.35, -14.822, 17.445], [-8.599, -22.678, 17.449], [-15.41, -24.962, 17.446], [-12.662, -21.846, 17.456], [-12.212, -19.494, 21.114], [-9.502, -16.364, 21.1], [-6.784, -13.233, 21.109], [-13.574, -15.577, 21.109], [-10.858, -23.413, 21.116], [-8.149, -20.284, 21.109], [-14.928, -22.626, 21.114], [-14.472, -20.274, 24.679], [-11.76, -17.142, 24.679], [-9.048, -14.011, 24.679], [-6.336, -10.88, 24.679], [-13.116, -24.188, 24.679], [-10.404, -21.057, 24.679], [-7.692, -17.925, 24.679], [-9.952, -18.708, 28.181], [-7.24, -15.577, 28.181], [-14.02, -17.925, 28.181], [-11.308, -14.794, 28.181], [-8.596, -22.623, 28.181], [-15.376, -24.971, 28.181], [-12.664, -21.84, 28.181]]}, "work_of_adhesion_is_capped": "The calculated work to part is larger than the metal's own work of cohesion, so the work of adhesion is the latter. The work to part is the interface's, and a margin of under about 0.1 J/m² doesn't settle which would break first.", "notes_on_the_results": {"known_limit": "The work to part is the strained film's, while the metal's surface energy is the unstrained one. The contact angle, the cap on the work of adhesion and any interface energy therefore mix the two, and may be biased where the strain changes the film's area by over 5%, as it does in this cell. The size of that bias wasn't calculated. "}, "run_times": ["search of a film's placings with PET-MAD (136 atoms): 172 s on 16 vCPUs (AMD EPYC).", "r²SCAN+rVV10 relaxation of a slab, 5 runs (28 to 136 atoms): 40 to 940 s each on 16 vCPUs (AMD EPYC, Intel Xeon)."]}